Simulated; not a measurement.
{"formula": "Ti2PtCuGa2", "space_group": "P-6m2", "property": "Bader charges", "method": {"name": "r²SCAN, with Bader's analysis of the density", "program": "our DFT code", "known_error": "In our tests on over 100 crystals, our DFT code's and VASP's mean charges of an element differed by 0.01 e in the median, and by about 0.3 e at most, in perchlorates, where our DFT code's match a calculation with all the electrons."}, "notes": ["Sites are numbered by element in the order of the structure's list, and are given only where an element's atoms differ by 0.05 e or more.", "A Bader charge is not an oxidation state: in a salt it's usually smaller, and in an alloy it also counts how the atoms share the space.", "Our own script averages the atoms' charges, and gives any maximum of the density on a bond between two like atoms of a non-metal or metalloid to those atoms.", "Electrons between the atoms, as in an electride, count as an atom's unless the density has a maximum there.", "The values leave out spin–orbit coupling.", "The remaining notes are on the crystal's structure and ground state.", "r²SCAN can give a metal moments that are too large, or that the real one lacks, and can choose the wrong order."], "caution": "The crystal's structure or ground state is in some doubt; see the notes after the results.", "values": {"mean_charges_e": {"Ti": 1.34, "Pt": -1.74, "Cu": -0.66, "Ga": -0.14}, "charges_of_unlike_sites_e": {"Ga1": -0.35, "Ga2": 0.07}, "mean_basin_volumes_Å3": {"Ti": 10.7, "Pt": 22.5, "Cu": 15.8, "Ga": 15.1}}, "structure": {"cell": {"a": 4.279, "c": 5.67}, "sites": [["Ti", "2g", 0, 0, 0.2468], ["Pt", "1c", "1/3", "2/3", 0], ["Cu", "1f", "2/3", "1/3", 0.5], ["Ga", "1d", "1/3", "2/3", 0.5], ["Ga", "1e", "2/3", "1/3", 0]], "relaxed_in": "r²SCAN", "starting_structure": "a calculated one from the Open Quantum Materials Database"}, "ground_state": {"method": "r²SCAN", "program": "our DFT code", "energy_above_hull_meV_per_atom": 21, "magnetic_order": "ferromagnetic", "kind_of_order_is_decided_in_this_method": false}, "notes_on_the_results": {"notes": ["The remaining notes are on the crystal's structure and ground state.", "The magnetic order is undecided, since the lowest states are too close to rank with confidence."]}, "run_times": {"this_property": ["Our DFT code, r²SCAN single point with Bader charges (6 atoms, 12×12×12 k-mesh, spin-polarised): 2.1 min on 4 vCPUs (AMD EPYC)."]}}